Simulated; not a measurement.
{"formula": "CuZn2", "space_group": "Cmcm", "property": "electric field gradients and quadrupole couplings", "method": {"name": "r²SCAN", "program": "dft", "known_error": "In our tests on 74 crystals, 83 quadrupole couplings of various elements lay typically 10% from the measured ones, and within 25% four times in five, though small ones can be far off."}, "notes": ["The gradients are for atoms at rest. Vzz is the tensor's principal value of largest size. A coupling is the size of eQVzz/h, for the isotope's tabulated quadrupole moment Q (Stone, IAEA, INDC(NDS)-0833, 2021). A site's number counts its element's sites in the structure's order."], "caution": "Some of these results are doubtful; see the notes after them.", "values": {"sites": {"Cu": {"Vzz_1e21_V_per_m2": 0.59, "asymmetry": 1.0, "isotope": "63Cu", "quadrupole_coupling_size_MHz": 3.16, "highest_NQR_line_MHz": 1.82}, "Zn1": {"Vzz_1e21_V_per_m2": 1.61, "asymmetry": 0.76, "isotope": "67Zn", "quadrupole_coupling_size_MHz": 4.74, "highest_NQR_line_MHz": 1.3}, "Zn2": {"Vzz_1e21_V_per_m2": -0.66, "asymmetry": 0.51, "isotope": "67Zn", "quadrupole_coupling_size_MHz": 1.96, "highest_NQR_line_MHz": 0.561}}}, "structure": {"cell": {"a": 2.656, "b": 13.875, "c": 4.232}, "sites": [["Cu", "4c", 0, 0.0562, 0.25], ["Zn", "4c", 0, 0.3981, 0.25], ["Zn", "4c", 0, 0.7176, 0.25]], "relaxed_in": "r²SCAN", "starting_structure": "a calculated one from the Open Quantum Materials Database"}, "ground_state": {"method": "r²SCAN", "program": "dft", "energy_above_hull_meV_per_atom": 34, "magnetic_order": "none"}, "notes_on_the_results": {"notes": ["At Cu, a coarser mesh of k-points changes the gradient by 8%.", "By Löwdin's projections, Cu's d orbitals hold 9.82 electrons, and dxy + dx²−y² − (dxz + dyz)/2 − dz² is 0.00, with z along the axis of Vzz. These counts move charge from anions to cations, so they compare only between sites with like neighbours, and to about 0.03 electron. A positive imbalance makes Vzz more positive, but uneven p orbitals, which aren't counted, often outweigh it.", "At Zn1 and Zn2, a coarser mesh of k-points may change the gradient by up to a quarter, or by 0.04 × 10²¹ V/m² where it is small.", "Where the asymmetry is near 1, Vzz's sign and axis say little.", "The remaining notes are on the crystal's structure and ground state.", "Another structure of this formula, one from Alexandria in space group Pnma, lies 10 meV per atom below the crystal."]}, "run_times": {"this_property": ["r²SCAN single point with electric field gradients (6 atoms, 5,500 k-points): 24 s on 16 vCPUs (Intel Xeon).", "r²SCAN single point with electric field gradients (6 atoms, 2,496 k-points): 54 s on 4 vCPUs (Intel Xeon).", "r²SCAN single point (6 atoms, 1,120 k-points): 39 s on 4 vCPUs (Intel Xeon).", "Together these used 13 vCPU-minutes."]}}